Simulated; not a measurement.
{"formula": "Pd8In2Sb", "space_group": "C2/m", "property": "Mössbauer parameters", "of": {"nucleus": "121Sb"}, "method": {"name": "r²SCAN", "program": "dft", "known_error": "In our tests its isomer shifts missed 16 measured ones by 0.5 mm/s on average, and its quadrupole couplings missed 83 measured ones of various elements, three of them Sb's, by 10% in the median."}, "notes": ["The parameters are for atoms at rest. Velocities are for the γ ray of 37.13 keV. The coupling is eQVzz, for the ground level's tabulated quadrupole moment Q of −543 mb (Stone, IAEA, INDC(NDS)-0833, 2021).", "The isomer shift is against InSb, from the density at the nucleus by a straight line that is fitted to the measured shifts of 16 sites. In our tests that line put InSb itself at +0.47 mm/s, and not at zero. How well it ranks similar crystals hasn't been tested.", "Spin–orbit coupling is left out, which can move the gradients at and beside In and Sb. In our tests it moved some heavy elements' by next to nothing, and Bi's in Bi₂Se₃ by over half."], "values": {"sites": {"Sb": {"isomer_shift_mm_per_s": 1.54, "quadrupole_coupling_mm_per_s": 3.74, "Vzz_1e21_V_per_m2": -8.54, "asymmetry": 0.11, "Vzz_axis": "at 24° to its shortest bond (to Pd)"}}}, "structure": {"cell": {"a": 14.427, "b": 4.214, "c": 6.096, "beta": 103.83}, "sites": [["Pd", "4i", 0.0919, 0, 0.4515], ["Pd", "4i", 0.1718, 0, 0.9183], ["Pd", "4i", 0.3449, 0, 0.7918], ["Pd", "4i", 0.4655, 0, 0.2579], ["In", "4i", 0.2871, 0, 0.3392], ["Sb", "2a", 0, 0, 0]], "relaxed_in": "r²SCAN", "starting_structure": "a calculated one from the Alexandria database"}, "ground_state": {"method": "r²SCAN", "program": "dft", "energy_above_hull_meV_per_atom": 58, "magnetic_order": "none"}, "notes_on_the_results": {"notes": ["By Löwdin's projections, Sb's valence shell holds 1.54 s and 3.21 p electrons, of which the p orbital along the axis of Vzz holds 1.10 electrons, and the two across it 1.06 each on average. These counts move charge from anions to cations, so they compare only between sites with like neighbours, and to about 0.03 electron. In our tests an imbalance of under 0.2 electron followed the gradient poorly. In a few test crystals an s electron was worth about −19 mm/s of shift, and a p electron +1."]}, "run_times": {"this_property": ["r²SCAN single point with electric field gradients, 2 runs (11 atoms): 23 s (1,188 k-points) and 25 s (540 k-points) on 16 vCPUs.", "r²SCAN single point (11 atoms, 540 k-points): 31 s on 16 vCPUs (Intel Xeon).", "Together these used 21 vCPU-minutes."]}}